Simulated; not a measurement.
{"step": "IrCl3* → IrCl2* + Cl*", "covered_by": "N(CH3)2*, 6 in the cell, or 3.8 a nm²", "face": "IrSi(011)", "about": "Part of a network of reactions for the thermal atomic layer deposition of IrSi on itself. The slab was cut from the crystal at rev-vdW-DF2's lattice (a = 5.556, b = 3.295, c = 6.265 Å), and is 7.4 Å thick, with its lowest 50% of atoms held and Si outermost. In rev-vdW-DF2 it had the lowest surface energy, by only 1 to 3%, of 38 endings of 9 low-index faces that aren't polar, each in its smallest cell, at chemical potentials midway between those of the film's equilibria with its two neighbouring solids. In rev-vdW-DF2's tests of this slab with Cl, CO and an adatom, a finer k-mesh than the energies' moved an energy of adsorption by up to 0.03 eV (1.6%), and more held layers by 0.07 eV (4.1%), where the percentages are of those energies' mean size.", "method": "Plane-wave PAW DFT in our DFT code. rev-vdW-DF2 made the structures and vibrations, from starts that learned potentials proposed, and r²SCAN+rVV10, optB88-vdW and RPBE are single points on those structures. optB88-vdW is close kin to rev-vdW-DF2, so their agreement shows little. RPBE has no dispersion, so it binds large fragments too weakly, to the slab and to each other. A star marks what is adsorbed. Energies are electronic, with no zero-point energy unless they say so. PET-MAD ran with D3 dispersion. The slab is Ir48Si48, with its lowest 48 atoms held, in a cell of 1.57 nm² by 25 Å, with a dipole correction. Its k-mesh is 2×2 shifted for structures and 2×2 shifted for energies, which are extrapolated from a Gaussian smearing of 0.2 eV. Each energy had a search for lower electronic states. rev-vdW-DF2's also tested for a magnet, and the other methods have spin only where it found one. In a bond or a structure the slab's atoms are marked (s) and the layer's (l), and z is from the slab's highest atom under the layer alone. Atoms count as bonded within 1.22 times the sum of their covalent radii plus 0.1 Å, and hollows of different stacking aren't told apart. Wavenumbers are with the slab held still, so by the reduced mass the stretch of a bond to one of its atoms is too low, by up to about half where that atom is much the lighter. The layer is held still too, so the stretch of a heavy atom's bond to one of its light atoms can be several times too low. The layer's copies are spectators, and whatever the equation names is added to them. Every structure has that same count, which stay whole on the slab but are arranged anew, and its energy is taken against the layer alone, as its own search arranged it, which needn't be the lowest way. What is added can squeeze the spectators into the rest of a small cell, which can cost more than on a wide face at this coverage. Only a metal atom that is added, bare or in a complex, may bond to spectators, and not if one of its ligands is their like. Any other bond to one counts as another species, and so as another step. Whether such a layer would form, or last at a process's temperature, isn't tested here. Each reactant and product is at its lowest found, in a cell of its own with the whole layer. But IrCl3* was sought by landing the free molecule, so a lower form may lie behind a barrier. A path may pass through such a form, and the values still count from the given one.", "the_layer_alone_in_rev-vdW-DF2": {"copies_by_their_bonds": {"N to 1 Si": 6}}, "search": "The learned potential PET-MAD began 18 scans and 40 guesses with the bonds half made, tried tops in 64 further arrangements of the spectators, and refined the lowest. DFT tried 2 of its lowest paths, and a lower one may exist. Moves between sites, of the spectators too, are taken to be faster than the step.", "known_errors": ["Against 15 barriers of small molecules on Ru, Rh, Ir and NiAl, derived from measurements (three are those of functionals that match molecular beams, one of them RPBE), the mean absolute error was 0.41 eV (46% of the mean size) in rev-vdW-DF2, 0.50 (55%) in r²SCAN+rVV10, 0.35 (39%) in optB88-vdW and 0.16 (18%) in RPBE. On average rev-vdW-DF2 put the 7 from the gas 0.56 eV (77%) too low, the 5 splittings on the surface 0.29 eV (31%) too low and the 3 recombinations 0.28 eV (22%) too high. In rev-vdW-DF2, 29 differences between them of over 0.2 eV (0.87 on average) were 58% off, and 86% had the right sign. So rev-vdW-DF2 missed our pass mark (0.2 eV and 25%, with differences under 50% off and 85% right in sign). RPBE met it. Trends between faces are barely tested. No measured case had a halogen, a precursor or a large ligand, or was on Mo or a silicide.", "In all 26 whole reactions that were checked against tabulated enthalpies (of metal halides, carbonyls and RuO₄), all four methods put the way from the gaseous precursor to the film too far uphill, by a mean 1.6 to 1.9 eV a molecule (47% to 57% of the mean size). Their spread doesn't show this error, and how it's shared among the steps is unknown.", "That check is of clean faces. Among spectators only two values were checked, water's binding among O on Ru and CO's barrier to burning among O on Rh (with 0.44 of a layer, against the measured 0.5), and the mean absolute error was 0.18 eV (20% of the mean size) in rev-vdW-DF2, 0.33 (37%) in r²SCAN+rVV10, 0.18 (21%) in optB88-vdW and 0.27 (30%) in RPBE. These are too few for a pass.", "A lower arrangement may exist. A fragment that is no step's reactant has seldom had such a start.", "Of 161 random states and tops on covered faces, a search twice as long from another seed found one lower by over 0.1 eV for 29 (18%), by 1.12 eV at most, and only a higher one for 25. It found one for 1 of the 2 that had none.", "In 14 random cases with no spin in the narrower cells, VASP's r²SCAN+rVV10 gave the saddles' heights over their two ends within 0.008 eV of this program's on average (1.0% of their mean size), and 0.04 eV at worst."], "outcome": "The top is a saddle that was converged on DFT's forces, with a negative curvature along its mode. DFT relaxations from its two sides gave the structures before and after it. Those could stop at 0.05 eV/Å, so either may be a shelf and no true minimum. The Ir–Cl distance is already 2.88 Å in the minimum before this saddle, which is past what counts as a bond. ", "top_above_the_reactants_eV": {"covered": {"rev-vdW-DF2": 0.09, "r²SCAN+rVV10": 0.04, "optB88-vdW": 0.13, "RPBE": 0.16, "range": "0.12 eV, 114% of their mean size (0.09 eV without RPBE)"}}, "top_above_the_free_molecule_eV": {"covered": {"rev-vdW-DF2": -4.05, "r²SCAN+rVV10": -4.39, "optB88-vdW": -4.09, "RPBE": -1.89, "range": "2.50 eV, 69% of their mean size (0.34 eV without RPBE)", "signs": "agree"}}, "entrance": "PET-MAD pressed the molecule through the layer onto the slab and lifted it off in several ways, and DFT relaxed only the highest point of the lowest one or two, with the height of its centre held and springs that keep its bonds from stretching far, which can raise it. A point whose layer then moved by over 0.8 Å is passed over, so the easiest way in may be lower. It lay 5.4 Å from the slab, and at -0.70 eV against the free molecule in rev-vdW-DF2. So no clear barrier over the gas was seen, but the potential may hide one further in. The layer moved by up to 0.5 Å in that relaxation, so a point further in may lie higher.", "rates": {"about": "By transition-state theory, at kT/h over the highest in free energy of the top and the two sides, with no tunnelling, diffusion or count of equivalent paths. Where two fragments meet, a constant is per site, and is to be multiplied by both coverages. The adsorbate's atoms vibrate harmonically on a rigid slab, with imaginary modes and those under 50 cm⁻¹ raised to that, which understates the entropy of what is loosely bound. They leave out the layer's own vibrations and the entropy of its arrangements. The products apart have no energy here, so no rise to them is counted.", "°C": [200, 300, 400], "forward": {"rev-vdW-DF2_zero_point_change_to_the_top_eV": 0.0, "rev-vdW-DF2_prefactor_over_the_top_at_300_°C_per_s": "1.4e+12", "log10_rate_constant_per_s": {"rev-vdW-DF2": [11.2, 11.3, 11.5], "r²SCAN+rVV10": [11.7, 11.8, 11.8], "optB88-vdW": [10.7, 11.0, 11.2], "RPBE": [10.5, 10.8, 11.0], "range": [1.2, 1.0, 0.8], "range_without_RPBE": [1.0, 0.8, 0.6]}}, "from_the_gas": {"about": "Of an ideal gas that is trapped at every collision, and then either leaves or takes this step, on 15 sites a nm². It assumes a free way to where the path begins, which may be a ready hole in the layer, so the real chance may be orders of magnitude lower.", "collisions_per_site_and_s_at_10_Pa": [4700.0, 4200.0, 3900.0], "log10_chance_per_collision_if_the_way_in_is_free": {"rev-vdW-DF2": [0.0, 0.0, 0.0], "r²SCAN+rVV10": [0.0, 0.0, 0.0], "optB88-vdW": [0.0, 0.0, 0.0], "RPBE": [0.0, 0.0, 0.0], "range": [0.0, 0.0, 0.0], "range_without_RPBE": [0.0, 0.0, 0.0]}}}, "in_rev-vdW-DF2": {"apart": {"IrCl3*": "Ir to 2 Ir and 2 Si; Cl to 1 Si"}, "along_the_path": {"before": {"eV_against_the_top_on_the_structures_mesh": -0.1, "parting_Ir1–Cl2_Å": 2.88, "bonded": "Ir to 2 Ir and 2 Si; Cl to 1 Si"}, "top": {"eV_against_the_top_on_the_structures_mesh": 0.0, "parting_Ir1–Cl2_Å": 3.38, "bonded": "Ir to 2 Ir and 2 Si; Cl to 1 Si"}, "after": {"eV_against_the_top_on_the_structures_mesh": -0.05, "parting_Ir1–Cl2_Å": 3.61, "bonded": "Ir to 2 Ir and 2 Si; Cl to 1 Ir and 1 Si"}}, "at_the_top": {"bonds_to_the_slab_Å": {"Ir1–Si(s)": [2.26, 2.41], "Ir1–Ir(s)": [2.75, 2.79], "Cl2–Si(s)": [2.21]}, "own_bonds_Å": {"Ir1–Cl3": 2.3, "Ir1–Cl4": 2.33}, "bader_charge_e": -1.86, "bader_charges_e": {"Ir1": -0.31, "Cl2": -0.63, "Cl3": -0.45, "Cl4": -0.47}, "work_function_eV": {"the_layer_alone": 3.96, "with_it": 4.74}, "wavenumbers_cm-1": "14 53 72 90 99 110 141 143 168 248 293 324", "to_the_nearest_spectators_Å": ["Cl4–H(l) 2.49", "Cl3–H(l) 2.70", "Cl2–H(l) 2.76"], "structure_Å": "Ir1 0.00 0.00 1.33; Cl2 -0.46 -3.33 1.69; Cl3 1.39 -0.76 3.00; Cl4 -1.05 1.37 2.89; Ir(s) 1.12 -0.74 -1.12; Ir(s) -1.47 0.33 -0.97; Si(s) 0.57 1.56 -0.20; Si(s) -0.75 -1.89 0.04; H(l) -3.39 0.52 2.79; H(l) 4.06 -0.36 3.19; H(l) 2.12 -4.24 1.99"}}, "notes": ["On the clean face's lowest proposed path DFT found no saddle, as it only falls towards the products, so there is no top to compare."], "doubts": ["Some of these results are doubtful; see the notes after them."], "notes_on_the_results": {"doubts": ["In rev-vdW-DF2 1 of 5 starts of IrCl3* didn't stay as they were. The lowest of those became IrCl2* + Cl*, 0.68 eV below the given state, which may be short-lived.", "On PET-MAD 7 of 56 starts of IrCl3* broke up, so it may split where it reaches the slab, as most of those starts put it in a ready hole in the layer. Its state is only the lowest that stayed whole.", "IrCl3* on the clean face is 0.27 eV higher in rev-vdW-DF2 in the lowest pose found with no bond past the usual limit.", "In rev-vdW-DF2 2 of 6 starts of IrCl3* on the clean face didn't stay as they were. The lowest of those became IrCl* + 2 Cl*, 1.14 eV below the given state, which may be short-lived.", "On PET-MAD 63 of 112 starts of IrCl3* on the clean face broke up, so it may split as it lands. Its state is only the lowest that stayed whole.", "On a rigid slab the saddle has no imaginary mode, so its lowest one is left out of the rates."]}, "run_times": ["a search for a fragment's layers with the learned potential PET-MAD (177 atoms): 5,671 s on 16 vCPUs (AMD EPYC).", "anneals by molecular dynamics, and relaxations with a learned potential, and not DFT (150 atoms): 94 s on one shared H100.", "relaxations with a learned potential, and not DFT (150 atoms): 2 s on one shared H100.", "rev-vdW-DF2 relaxation of a slab in our DFT code, 5 runs (150 atoms): 131 to 720 s each on 16 vCPUs (AMD EPYC, Intel Xeon).", "rev-vdW-DF2 single point on a slab in our DFT code, with a search for lower electronic states, 3 runs (150 to 154 atoms): 42 to 716 s each on 16 vCPUs (AMD EPYC, Intel Xeon).", "a search for a fragment's poses with the learned potential PET-MAD (100 atoms): 922 s on 16 vCPUs (AMD EPYC).", "a search for a step's saddles with the learned potential PET-MAD, 2 runs (100 to 154 atoms): 641 to 3,831 s each on 16 vCPUs (Intel Xeon).", "a search for a fragment's poses among spectators with the learned potential PET-MAD (154 atoms): 2,139 s on 16 vCPUs (AMD EPYC).", "rev-vdW-DF2 search for a saddle and its ends in our DFT code, with the learned potential PET-MAD choosing the steps, 4 runs (154 atoms): 549 to 5,226 s each on 16 vCPUs (Intel Xeon).", "r²SCAN+rVV10 single point on a slab in our DFT code, with a search for lower electronic states, 2 runs (150 to 154 atoms): 147 to 394 s each on 16 vCPUs (AMD EPYC, Intel Xeon).", "optB88-vdW single point on a slab in our DFT code, with a search for lower electronic states, 2 runs (150 to 154 atoms): 67 to 70 s each on 16 vCPUs (AMD EPYC, Intel Xeon).", "RPBE single point on a slab in our DFT code, with a search for lower electronic states, 2 runs (150 to 154 atoms): 29 to 38 s each on 16 vCPUs (AMD EPYC, Intel Xeon).", "rev-vdW-DF2 force constants of an adsorbate by finite differences in our DFT code (154 atoms): 772 s on 16 vCPUs (Intel Xeon)."]}